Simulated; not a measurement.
{"formula": "Ag3Zn2In2", "space_group": "P-1", "property": "optical response and colour of a metal", "method": {"name": "r²SCAN", "program": "dft", "known_error": "In our tests on 21 metals, its reflectance near 633 nm missed the measured one by 4 percentage points in the median, but by 19 to 28 in copper, TiN and AuAl₂, and in an earlier test by 38 in VN."}, "notes": ["The spectrum is that of independent particles, without local fields or spin–orbit coupling. The free electrons' damping isn't calculated, but taken as 0.1 eV. The transitions between bands are smeared by 0.1 eV, and their lifetimes, which would smooth peaks and dips, are left out.", "A reflectance is a flat surface's at normal incidence, and the colour is that of its mirror reflection in daylight. They and ε are means over polarisations. The film is free-standing and has that mean ε, and the sunlight is AM1.5G. The sphere is far smaller than the wavelength, and a value for a range is a mean over photon energy.", "r²SCAN puts the filled d bands of Ag too high, so any transitions from them begin too low, in a true metal by some tenths of an eV.", "The lowest plasmon is taken as the first energy at which ε₁ rises through zero with an ε₂ under 2, or under 5 if that zero is sharp. The strongest peak of energy loss can lie far higher. Over 8 eV ε₁ often grazes zero, so the plasmon can be many eV wide, and another zero could have counted. Its energy hasn't been tested against measurement."], "caution": "The crystal's structure or ground state is in some doubt; see the notes after the results.", "values": {"unscreened_plasma_energy_of_free_electrons_eV": 7.02, "least_unscreened_plasma_energy_over_polarisations_eV": 6.45, "polarisation_of_plasmon_and_onset": "in the direction in which the crystal conducts best", "lowest_plasmon_eV": 9.86, "interband_onset_eV": null, "reflectance_percent": {"450 nm": 78, "550 nm": 76, "633 nm": 77, "650 nm": 77}, "permittivity_at_633_nm": {"ε1": -24, "ε2": 24}, "interband_ε2": {"0.5 eV": 89, "0.75 eV": 66, "1 eV": 44, "1.25 eV": 41, "1.5 eV": 36, "2 eV": 23, "3 eV": 8.4, "5 eV": 2.2}, "plasmonic_quality_−ε1/ε2_at_633_nm": 0.98, "colour_CIELAB": {"L*": 90, "a*": 1, "b*": -1, "C*": 2}, "sunlight_absorbed_by_an_opaque_piece_percent": 21, "daylight_through_a_10_nm_film_percent": 16, "width_of_hyperbolic_range_eV": 0.0, "absorption_of_a_small_sphere_in_water_um2_per_um3": {"400 to 700 nm": 8.8, "700 to 1350 nm": 2.6}, "mean_interband_ε2_from_800_to_2500_nm": 53}, "structure": {"cell": {"a": 4.745, "b": 4.966, "c": 6.03, "alpha": 89.63, "beta": 102.18, "gamma": 108.57}, "sites": [["Ag", "1a", 0, 0, 0], ["Ag", "2i", 0.2465, 0.5698, 0.2088], ["Zn", "2i", 0.1474, 0.2514, 0.5933], ["In", "2i", 0.3941, 0.8194, 0.7443]], "relaxed_in": "r²SCAN", "starting_structure": "a calculated one from the Alexandria database"}, "ground_state": {"method": "r²SCAN", "program": "dft", "energy_above_hull_meV_per_atom": 92, "magnetic_order": "none"}, "notes_on_the_results": {"notes": ["The free electrons' plasma energy is 7.02 eV (7.6 at 26° from c, 7.0 at 46° from a and 6.4 at 26° from b). The plasmon is given for light polarised in the direction in which the crystal conducts best. With the transitions between bands, the lowest plasmon lies at 9.86 eV, where that polarisation's ε₁ rises through zero and ε₂, with the free electrons' part, is 1.2.", "For light polarised in the direction in which the crystal conducts best, the ε₂ of the transitions between bands is already over 1 at 0.3 eV, the lowest energy that is looked at, so no onset is given. A clear window, in which it stays under 1 just above the plasmon, is looked for only where the plasmon lies under 5 eV.", "At 633 nm, depending on the polarisation, the reflectance runs from 74 to 81%, a contrast of 7 points.", "The absorption of a small sphere of it in water has no strong, clear peak between 0.5 and 5 eV, but rises to 237 μm² per μm³ by 5 eV. The sphere's plasmon needs ε₁ near −3.5 and a small ε₂.", "The remaining notes are on the crystal's structure and ground state.", "Started from a learned potential's guess instead, DFT relaxes the crystal into another form, with space group P-1 and 19.07 Å³ per atom, which is 11 meV per atom lower, and which the energy above the hull doesn't count."]}, "run_times": {"this_property": ["r²SCAN single point with independent-particle optics (7 atoms, 486 k-points, 94 bands, k·p interpolation between the k-points): 38 s on 16 vCPUs (AMD EPYC)."]}}